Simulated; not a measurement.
{"formula": "CaLa3Bi4", "space_group": "Pm-3m", "property": "electric field gradients and quadrupole couplings", "method": {"name": "r²SCAN+rVV10", "program": "dft", "known_error": "In our tests on 74 crystals, 83 quadrupole couplings of various elements lay typically 10% from the measured ones, and within 25% four times in five, though small ones can be far off."}, "notes": ["The gradients are for atoms at rest. Vzz is the tensor's principal value of largest size. A coupling is the size of eQVzz/h, for the isotope's tabulated quadrupole moment Q (Stone, IAEA, INDC(NDS)-0833, 2021, and for Bi arXiv:2503.19488). A site's number counts its element's sites in the structure's order. The gradients are calculated with harder PAW data than usual, which can change the gradients at elements other than Bi by about a tenth.", "Spin–orbit coupling is left out, which can move the gradients at and beside Bi. In our tests it moved some heavy elements' by next to nothing, and Bi's in Bi₂Se₃ by over half."], "caution": "Some of these results are doubtful; see the notes after them.", "values": {"sites": {"Ca": {"Vzz_1e21_V_per_m2": 0.0}, "La": {"Vzz_1e21_V_per_m2": -0.43, "asymmetry": 0.0, "isotope": "139La", "quadrupole_coupling_size_MHz": 2.15, "highest_NQR_line_MHz": 0.461}, "Bi1": {"Vzz_1e21_V_per_m2": 0.0}, "Bi2": {"Vzz_1e21_V_per_m2": 3.78, "asymmetry": 0.0, "Vzz_axis": "along ⟨100⟩ (towards a neighbouring Ca)", "isotope": "209Bi", "quadrupole_coupling_size_MHz": 38.6, "highest_NQR_line_MHz": 6.44}}}, "structure": {"cell": {"a": 6.596}, "sites": [["Ca", "1a", 0, 0, 0], ["La", "3c", 0, 0.5, 0.5], ["Bi", "1b", 0.5, 0.5, 0.5], ["Bi", "3d", 0.5, 0, 0]], "relaxed_in": "r²SCAN+rVV10", "starting_structure": "a calculated one from the Alexandria database"}, "ground_state": {"method": "r²SCAN+rVV10", "program": "dft", "energy_above_hull_meV_per_atom": 65, "magnetic_order": "none"}, "notes_on_the_results": {"notes": ["By Löwdin's projections, Bi2's p orbital along the axis of Vzz holds 1.35 electrons, and the two across it 1.27 each on average. These counts move charge from anions to cations, so they compare only between sites with like neighbours, and to about 0.03 electron. In our tests an imbalance of under 0.2 electron followed the gradient poorly.", "At La, a coarser mesh of k-points may change the gradient by up to a quarter, or by 0.04 × 10²¹ V/m² where it is small.", "The remaining notes are on the crystal's structure and ground state.", "Spin–orbit coupling takes the ground state's density of states at the Fermi level from 0.57 to 0.37 per eV per atom. So large a change may come from a sharp peak, and is then unreliable."]}, "run_times": {"this_property": ["r²SCAN+rVV10 single point with electric field gradients (8 atoms, 1,458 k-points, 800 eV cutoff): 33 s on 16 vCPUs (AMD EPYC).", "r²SCAN+rVV10 single point with electric field gradients (8 atoms, 686 k-points, 800 eV cutoff): 58 s on 4 vCPUs (Intel Xeon).", "r²SCAN+rVV10 single point (8 atoms, 500 k-points): 25 s on 4 vCPUs (AMD EPYC).", "Together these used 14 vCPU-minutes."]}}